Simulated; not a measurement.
{"formula": "La2RhAu", "space_group": "Amm2", "property": "surface energy and work function", "of": {"face": "(1 1 1)", "terminations": ["Au, with La at 0.21 Å beneath it as cut", "Rh, with La at 0.08 Å beneath it as cut"]}, "method": {"name": "r²SCAN on a slab", "program": "dft", "known_error": "In our r²SCAN tests, work functions were 0.2 eV too low on average and up to 0.7 (37 faces of 16 crystals), and five elements' mean surface energies within 21% of measurement; compounds' are untested."}, "notes": ["The surface stress is rough: in our test on one face of a metal, it went from 0.8 to 1.9 N/m with the mesh and the thickness.", "The cut breaks 8.6 La–Au (3.10 to 3.19 Å), 8.6 La–La (3.86 to 3.87 Å), 8.6 La–Rh (3.11 to 3.48 Å) and 2.9 Rh–Au (3.06 Å) bonds per nm², for the two new faces together.", "The slab's two sides differ, so its energy and stress are their means, and any pair of numbers is in the order of the terminations.", "The slab is bare and stoichiometric. A learned potential (PET-OMat) chose its cut and starting positions, from which r²SCAN relaxed it, with its middle held. A reconstruction may have been missed, and no other thickness was tried.", "The values leave out spin–orbit coupling."], "values": {"mean_surface_energy_J_per_m2": 0.77, "work_function_eV": [2.96, 2.78], "mean_tensile_surface_stress_averaged_over_directions_N_per_m": 0.9, "outer_atoms_move_out_from_slab_middle_A": [{"Au": -0.13}, {"Rh": -0.62}]}, "structure": {"cell": {"a": 4.601, "b": 4.133, "c": 10.831}, "sites": [["La", "2a", 0, 0, 0], ["La", "2b", 0.5, 0, 0.2857], ["Rh", "2a", 0, 0, 0.7584], ["Au", "2b", 0.5, 0, 0.5718]], "relaxed_in": "r²SCAN", "starting_structure": "a calculated one from the Alexandria database", "slab": {"atoms": 20, "thickness_A": 14.8, "surface_cell": {"a": 5.8, "b": 6.18, "gamma": 103.8}}}, "ground_state": {"method": "r²SCAN", "program": "dft", "energy_above_hull_meV_per_atom": 15, "magnetic_order": "none"}, "notes_on_the_results": {"notes": ["The remaining notes are on the crystal's structure and ground state.", "Another structure of this formula, one from Alexandria in space group P2_1/m, lies 10 meV per atom below the crystal."]}, "run_times": {"this_property": ["The learned potential PET-OMat, first guess at the structure, which DFT may not use (4 atoms): 19 s on 4 vCPUs (AMD EPYC).", "The learned potential PET-OMat, screening and relaxations of candidate slabs, 3 runs (at most 112 atoms): from 33 s (1 face) to 1.9 min (13 faces) on 16 vCPUs, summing to 3.1 min.", "r²SCAN relaxation in a fixed cell, 5 runs (cell with vacuum): from 24 s (12 atoms, 72 k-points, 5 steps) to 1.8 min (20 atoms, 42 k-points, 5 steps) on 16 vCPUs, summing to 5.5 min.", "r²SCAN single point, 7 runs: from 23 s (12 atoms, 168 k-points, cell with vacuum) to 2.2 min (24 atoms, 70 k-points, cell with vacuum) on 16 vCPUs, summing to 6.2 min.", "r²SCAN single point, 2 runs (4 atoms): 1.8 min (2,016 k-points) and 2.0 min (1,980 k-points) on 4 vCPUs (Intel Xeon).", "Together these used 4.2 vCPU-hours.", "These runs were for 5 cuts of its faces together."]}}